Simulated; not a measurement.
{"formula": "Ba4RhRe2O12", "space_group": "R3m", "property": "relaxed structure and formation energy", "method": {"name": "r²SCAN", "program": "dft", "known_error": "On oxides and halides in our tests, it missed measured formation enthalpies by 0.07 eV per atom and volumes by 1% on average. Its competing phases and elements may have used any of our builds. Put on one zero, their energies agreed within 0.13 meV per atom in nine of ten, but about one magnetic run in fifty ended in another state."}, "notes": ["A learned potential took the relaxation's first steps, and DFT finished it. No distortion of lower symmetry was looked for, except any that an order of spins or orbitals brings, so the crystal may be unstable against one.", "The values with spin–orbit coupling rest on a further run, with no atom moved and the spins started along c. All the others leave it out.", "The hull is built from a list of measured and predicted phases of these elements, in the same method. Most of those were relaxed by a learned potential and then loosely by DFT, which in a few left the potential's cell as it was.", "In our tests the cohesive energies of 22 transition metals missed by 0.4 eV per atom on average, and a compound carries its elements' errors in proportion.", "The states at the Fermi level are averaged over about 0.1 eV.", "A label such as Ba1 counts that element's sites, in the structure's order.", "The formation energy is relative to bcc Ba, fcc Rh, hcp Re and O₂ molecules.", "Our list of phases has no other structure of this formula, so none was compared.", "Without a U, r²SCAN can turn an insulating oxide or halide with moments into a metal.", "The magnetic orders were compared without spin–orbit coupling, which is strong on Re, and can change which is lowest.", "r²SCAN can give a metal moments that are too large, or that the real one lacks, and can choose the wrong order."], "caution": "Some of these results are doubtful; see the notes after them.", "structure": {"cell": {"a": 5.774, "c": 28.272}, "sites": [["Ba", "3a", 0, 0, 0], ["Ba", "3a", 0, 0, 0.1583], ["Ba", "3a", 0, 0, 0.4095], ["Ba", "3a", 0, 0, 0.5733], ["Rh", "3a", 0, 0, 0.8722], ["Re", "3a", 0, 0, 0.2853], ["Re", "3a", 0, 0, 0.7761], ["O", "9b", 0.1517, 0.8483, 0.3207], ["O", "9b", 0.1602, 0.8398, 0.7453], ["O", "9b", 0.1752, 0.8248, 0.911], ["O", "9b", 0.1828, 0.8172, 0.4916]], "relaxed_in": "r²SCAN", "before_relaxation": {"source": "a guess, made by putting other elements into another crystal's structure, and relaxing or resizing it with learned potentials", "space_group": "R3m", "cell": {"a": 5.767, "c": 28.34}, "sites": [["Ba", "3a", 0, 0, 0], ["Ba", "3a", 0, 0, 0.161], ["Ba", "3a", 0, 0, 0.4095], ["Ba", "3a", 0, 0, 0.576], ["Rh", "3a", 0, 0, 0.8739], ["Re", "3a", 0, 0, 0.2872], ["Re", "3a", 0, 0, 0.7775], ["O", "9b", 0.1518, 0.8482, 0.323], ["O", "9b", 0.1596, 0.8404, 0.7473], ["O", "9b", 0.1755, 0.8245, 0.9129], ["O", "9b", 0.1845, 0.8155, 0.4925]]}}, "values": {"formation_energy_eV_per_atom": -2.377, "energy_above_hull_meV_per_atom": 0, "cohesive_energy_eV_per_atom": 5.68, "band_gap_eV": 0.0, "states_at_fermi_level_per_eV_per_atom": 0.26, "unenhanced_sommerfeld_coefficient_mJ_per_K2_per_mol_of_atoms": 0.6, "density_g_per_cm3": 7.42, "volume_Å3_per_atom": 14.32, "magnetic_order": "ferromagnetic", "kind_of_order_is_decided_in_this_method": false, "net_moment_μB_per_formula_unit": 1.0, "formation_energy_with_spin_orbit_eV_per_atom": -2.373, "band_gap_with_spin_orbit_eV": 0.0, "states_at_fermi_level_with_spin_orbit_per_eV_per_atom": 0.25, "dimensions_of_bonding": 3, "is_polar": true, "nearest_neighbours_Å": {"Re–O": 1.82, "Rh–O": 2.01, "Ba–O": 2.82}, "neighbours": {"Ba1, Ba3 and Ba4": "12 O at 2.82 to 3.07 Å", "Ba2": "12 O (3 at 2.84, 6 at 2.89 and 3 at 2.90 Å) [BaO₁₂ anticuboctahedron]", "Rh": "6 O (3 at 2.01 and 3 at 2.07 Å) [RhO₆ octahedron, angles 81 to 94°]", "Re1": "6 O (3 at 1.82 and 3 at 1.96 Å) [ReO₆ octahedron]", "Re2": "6 O (3 at 1.82 and 3 at 2.04 Å) [ReO₆ octahedron, uneven bonds, angles 79 to 99°]", "O1 and O2": "1 Re at 1.82 Å and 4 Ba at 2.82 to 2.93 Å", "O3 and O4": "1 Re at 1.96 to 2.04 Å, 1 Rh at 2.01 to 2.07 Å (Re–O–Rh 84 to 176°) and 4 Ba at 2.89 to 3.07 Å"}, "shortest_distances_of_other_pairs_Å": {"Rh–Re": 2.72, "Ba–Re": 3.46, "Ba–Rh": 3.47, "Ba–Ba": 3.97}, "lowest_mixture_of_other_formulas": [{"formula": "Ba16Re6O37", "space_group": "C2/m", "share_of_atoms": 0.688, "formation_energy_eV_per_atom": -2.635, "structure_is_from": "the Materials Project"}, {"formula": "BaRe2O8", "space_group": "P31m", "share_of_atoms": 0.194, "formation_energy_eV_per_atom": -2.205, "structure_is_by_analogy": true}, {"formula": "Ba3Rh14O28", "space_group": "P-1", "share_of_atoms": 0.095, "formation_energy_eV_per_atom": -1.303, "structure_is_from": "the Materials Project"}, {"formula": "Rh", "share_of_atoms": 0.023}], "energy_above_that_mixture_meV_per_atom": -12}, "notes_on_the_results": {"notes": ["Through its 12 O, each Ba shares faces with 7 Ba, 0 to 3 Rh and 3 to 4 Re, and corners with 9 Ba, 0 to 3 Rh and 0 to 3 Re. Through its 6 O, Rh shares faces with 7 Ba and 1 Re, and corners with 3 Ba and 3 Re. Through its 6 O, Re1 shares faces with 8 Ba, and corners with 3 Rh. Through its 6 O, Re2 shares faces with 6 Ba and 1 Rh, and corners with 6 Ba.", "The relaxed crystal is itself among the listed phases, one built by analogy with a form of Ba₄NiRe₂O₁₂.", "The magnetic order is undecided, since the lowest states are too close to rank with confidence.", "The Re ions lie on a symmetry axis and, by a rough count from the net moment, may have their d level partly filled. Uniform strains that split it led to no clearly lower state, but no run started from a Jahn–Teller distortion that alternates from ion to ion. So r²SCAN could have missed a gap that needs such a distortion, or an order of the orbitals or charges.", "Its Fermi level lies about 0.2 eV above a gap of about 1.3 eV, with 1 electron between them for every 19 atoms.", "With spin–orbit coupling any gap is at most 0.04 eV."]}, "run_times": {"relaxation_and_ground_state": ["The learned potential PET-MAD, first guess at the structure, which DFT may not use (19 atoms): 17 s on 4 vCPUs (Intel Xeon).", "r²SCAN single point, 7 runs (19 atoms): from 21 s (32 k-points, spin-polarised) to 40 s (108 k-points, spin-polarised, light settings) on 4 vCPUs (Intel Xeon), summing to 3.6 min.", "r²SCAN single point, 12 runs (spin-polarised): from 9 s (19 atoms, 64 k-points, light settings) to 2.1 min (38 atoms, 196 k-points) on 16 vCPUs, summing to 8.2 min.", "r²SCAN relaxation, 2 runs (spin-polarised, 7 steps): 59 s (19 atoms, 196 k-points) and 5.3 min (38 atoms, 80 k-points) on 16 vCPUs (Intel Xeon).", "r²SCAN single point with band energies, 2 runs (19 atoms, 392 k-points, spin-polarised): 37 s (bands at 98 k-points) and 53 s (bands at 5 k-points) on 16 vCPUs.", "r²SCAN single point with density of states (19 atoms, 64 k-points, 512-point k-mesh for the density of states, spin-polarised): 22 s on 16 vCPUs (AMD EPYC).", "r²SCAN+SOC single point with density of states (19 atoms, 64 k-points, 512-point k-mesh for the density of states): 2.4 min on 16 vCPUs (AMD EPYC).", "r²SCAN+SOC single point with band energies, 2 runs (19 atoms, 64 k-points): 27 s (bands at 15 k-points) and 58 s (with a search for the band edges over many further k-points) on 16 vCPUs (Intel Xeon).", "Together these used 5.6 vCPU-hours."]}}